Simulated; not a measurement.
{"formula": "Rb3LaSm2S6", "space_group": "C2/m", "property": "effective masses", "method": {"name": "r²SCAN+rVV10 without spin–orbit coupling or phonons, as the bare bands' conductivity masses, averaged over each edge's carriers at 300 K", "program": "Our DFT code and BoltzTraP2 26.3.1", "known_error": "We have no test with 4f electrons in the core, and in our tests against HSE06 with spin–orbit coupling, r²SCAN's mean masses were 8% off for the electrons of 12 semiconductors and 13% off for the holes of nine, which were mostly too light."}, "notes": ["A carrier's mass is the harmonic mean over directions.", "The distance to the next band is the least at one k-point, among the states within 0.1 eV of the edge.", "Real 4f levels, which are left out, can lie within the gap, and then take the place of a band edge.", "Coordinates of k are in the reciprocal axes of the conventional cell.", "The remaining notes are on the crystal's structure and ground state.", "Sm is calculated as trivalent, with its 4f electrons held in the core, so their moment and levels are left out. Its PAW file is pslibrary's, regenerated with an added f projector that was set by agreement with VASP.", "Sm's empty 4f level may really lie below the conduction band, and narrow the gap.", "The gap in r²SCAN+rVV10 is usually too narrow, unless a real 4f level lies inside it."], "structure": {"cell": {"a": 7.252, "b": 12.56, "c": 7.991, "beta": 107.62}, "sites": [["Rb", "2a", 0, 0, 0], ["Rb", "4g", 0, 0.3343, 0], ["La", "2d", 0, 0.5, 0.5], ["Sm", "4h", 0, 0.1667, 0.5], ["S", "4i", 0.2255, 0, 0.6986], ["S", "8j", 0.2367, 0.3296, 0.6987]], "relaxed_in": "r²SCAN+rVV10", "starting_structure": "a calculated one from the Alexandria database"}, "values": {"electron_mass_mₑ": 0.6, "electron_masses_by_direction_mₑ": {"along b": 0.55, "at 4° from a": 0.56, "at 4° from the normal to the ab plane": 0.69}, "electron_density_of_states_mass_mₑ": 1.4, "effective_density_of_conduction_states_at_300_K_per_cm3": 4e+19, "conduction_bottom_at": "zone-boundary point k = (0, 1, 0)", "distance_to_the_next_conduction_band_eV": 0.34, "hole_mass_mₑ": 1.1, "hole_masses_by_direction_mₑ": {"along a": 0.78, "along b": 0.78, "normal to the ab plane": 4.1}, "hole_density_of_states_mass_mₑ": 2.0, "effective_density_of_valence_states_at_300_K_per_cm3": 7.3e+19, "valence_top_at": "Γ", "distance_to_the_next_valence_band_eV": 0.0}, "ground_state": {"method": "r²SCAN+rVV10", "program": "our DFT code", "energy_above_hull_meV_per_atom": 2, "magnetic_order_without_4f_moments": "none"}, "notes_on_the_results": {"notes": ["Two bands meet at the valence top, to within 5 meV."]}, "run_times": {"this_property": ["Our DFT code, r²SCAN+rVV10 single point with band energies, 6 runs (12 atoms, 30 k-points): from 4 s (bands at 53 k-points) to 21 s (bands at 320 k-points) on 16 vCPUs, summing to 73 s.", "BoltzTraP2, band interpolation and Boltzmann transport (12 atoms, 9 bands, 774 irreducible k-points): 50 s on 4 vCPUs (AMD EPYC).", "Together these used 23 vCPU-minutes."]}}